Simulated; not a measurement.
{"formula": "HfGe2", "space_group": "Cmcm", "property": "phonon-limited electrical resistivity", "method": {"name": "Harmonic phonons and their coupling to the electrons by linear response in PBEsol, with spin–orbit coupling, and then the Boltzmann equation, whose result our own script scales to the converged plasma energy", "program": "dft", "known_error": "In our tests on 16 heavy metals it gave 0.6 to 1.3 times the measured resistivities, and typically 0.85 times."}, "notes": ["The mesh of phonons stands for a supercell 11 Å wide. The electrons' smearing of 0.4 eV, with which the phonons were calculated, can hide a weak charge-density wave. For the sums over the Fermi surface, the phonons and their coupling were interpolated onto a much denser mesh.", "The resistivity that is given without an axis is the inverse of the conductivity's mean over directions, the mean free path is a mean too, and the plasma energy a root mean square.", "In our tests on 19 superconductors, which were without spin–orbit coupling, λ in PBEsol missed the value inferred from experiment by a factor of 1.4 on average.", "It's in PBEsol since we don't run r²SCAN's linear response with spin–orbit coupling."], "caution": "Some of these results are doubtful; see the notes after them.", "structure": {"cell": {"a": 3.788, "b": 15.046, "c": 3.747}, "sites": [["Hf", "4c", 0, 0.1065, 0.25], ["Ge", "4c", 0, 0.4409, 0.25], ["Ge", "4c", 0, 0.7499, 0.25]], "relaxed_in": "r²SCAN", "starting_structure": "a measured one from the Crystallography Open Database"}, "values": {"resistivity_300K_microohm_cm": 31, "resistivity_by_axis_300K_microohm_cm": {"a": 23, "b": 64, "c": 25}, "resistivity_rise_300K_percent_per_K": 0.36, "resistivity_77K_microohm_cm": 4.8, "resistivity_of_8nm_wire_along_best_of_three_axes_300K_microohm_cm": 48, "current_weighted_mean_free_path_300K_nm": 8.8, "drude_lifetime_300K_fs": 14, "electronic_thermal_conductivity_by_wiedemann_franz_300K_W_per_m_K": 24, "plasma_energy_eV": 3.4, "plasma_energy_by_axis_eV": {"a": 3.9, "b": 2.4, "c": 3.8}, "root_mean_square_fermi_speed_1e6_m_per_s": 0.51, "states_of_both_spins_at_fermi_level_per_eV_per_atom": 0.3, "electron_phonon_coupling_lambda": 0.35, "transport_electron_phonon_coupling": 0.36, "phonon_energy_below_which_half_of_the_transport_coupling_lies_meV": 16, "phonon_energy_below_which_half_of_the_resistivity_at_77K_lies_meV": 14}, "measured": ["Measured: resistivity 58.7 μΩ cm.", "Measured: resistivity 170 μΩ cm (polycrystal, 293 K, four-probe)."], "ground_state": {"method": "r²SCAN", "program": "dft", "energy_above_hull_meV_per_atom": 0, "magnetic_order": "none"}, "notes_on_the_results": {"notes": ["The values aren't for the structure given, but for the one to which it relaxes again in PBEsol without spin–orbit coupling, where its volume is 2.2% smaller and its cell's proportions change by 2%.", "The density of states is averaged over much less than 0.1 eV, and a mean over that range differs from it.", "In μΩ cm, the resistivity is 1207 times the transport coupling, λ_tr, over the square of the plasma energy in eV, times 0.96 for how fully 300 K excites the phonons, and times 0.87 for the rest: the current favours the states that scatter least, and the bands change within kT of the Fermi level. The rise with temperature and the value at 77 K are by Ziman's formula, which at 77 K lay 10 to 80% above the full Boltzmann equation in our tests.", "The wire is a square one along c, the best of three directions at right angles, whose walls scatter every electron diffusely. Wires in other directions may differ: in our two tests on cubic metals, they gave up to 7% more in NiAl, and about twice as much in ReO₃.", "The mean free path isn't scaled to the converged plasma energy, and its convergence with the mesh for the Fermi surface wasn't checked. With an eighth of the points on the mesh for the Fermi surface, the resistivity comes out within 1%, and the wire's differs by under 1%. The density of states on the mesh for the Fermi surface is 7% above the converged one, so λ is probably about as much too high. The figure that is given for the states at the Fermi level is the converged one, and not the mesh's. There were 2 runs, in which the phonons' mesh, the k-points and the Fermi surface's mesh stood for supercells of the following widths. At 11, 34 and 90 Å, the Fermi surface wasn't well resolved, and λ was 0.35. The run at 11, 34 and 135 Å gave this result. The phonons' own mesh wasn't refined. The phonons were calculated directly at none of the wavevectors that would double the primitive cell, so an instability there could be missed."]}, "run_times": {"this_property": ["PBEsol single point, 2 runs (6 atoms): 3 s (100 k-points) and 7 s (896 k-points) on 4 vCPUs (AMD EPYC 9R45).", "PBEsol relaxation, 2 runs (6 atoms): 8 s (384 k-points, 6 steps) and 26 s (896 k-points, 5 steps) on 4 vCPUs.", "PBEsol+SOC DFPT electron–phonon coupling with its ground state, Boltzmann resistivity and Eliashberg equations, 2 runs (6 atoms, 405 k-points, 15-point q-mesh): 75 min (7,680-point fine k- and q-mesh) and 2.7 h (25,920-point fine k- and q-mesh) on 60 vCPUs.", "Together these used 239 vCPU-hours."]}}